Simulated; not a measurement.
{"formula": "Cs6WAs4", "space_group": "P6_3mc", "property": "Bader charges", "method": {"name": "r²SCAN+rVV10, with Bader's analysis of the density", "program": "our DFT code", "known_error": "In our tests on over 100 crystals, our DFT code's and VASP's mean charges of an element differed by 0.01 e in the median, and by about 0.3 e at most, in perchlorates, where our DFT code's match a calculation with all the electrons."}, "notes": ["A Bader charge is not an oxidation state: in a salt it's usually smaller, and in an alloy it also counts how the atoms share the space.", "Our own script averages the atoms' charges, and gives any maximum of the density on a bond between two like atoms of a non-metal or metalloid to those atoms.", "The values leave out spin–orbit coupling."], "caution": "The crystal's structure or ground state is in some doubt; see the notes after the results.", "structure": {"cell": {"a": 10.889, "c": 8.842}, "sites": [["Cs", "6c", 0.1454, 0.8546, 0], ["Cs", "6c", 0.4634, 0.5366, 0.309], ["W", "2b", "1/3", "2/3", 0.7079], ["As", "2b", "1/3", "2/3", 0.9787], ["As", "6c", 0.2119, 0.7881, 0.6226]], "relaxed_in": "r²SCAN+rVV10", "starting_structure": "a calculated one from the Alexandria database"}, "values": {"mean_charges_e": {"Cs": 0.7, "W": 0.95, "As": -1.29}, "mean_basin_volumes_Å3": {"Cs": 40.5, "W": 19.6, "As": 43.0}}, "ground_state": {"method": "r²SCAN+rVV10", "program": "our DFT code", "energy_above_hull_meV_per_atom": 0, "magnetic_order": "none"}, "notes_on_the_results": {"notes": ["The basins leave out 4% of the cell, where the density is under 0.001 electrons per bohr³.", "The remaining notes are on the crystal's structure and ground state.", "At its size, the gap in r²SCAN+rVV10 is typically 20 to 40% too narrow, by our tests, and can be under half the real one."]}, "run_times": {"this_property": ["Our DFT code, r²SCAN+rVV10 single point with Bader charges (22 atoms, 80 k-points): 39 s on 16 vCPUs (Intel Xeon)."]}}